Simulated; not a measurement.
{"formula": "Pb3MnBr8", "space_group": "C222", "property": "magnetic ordering temperature, exchange couplings and magnons", "method": {"name": "r²SCAN+U+rVV10 (U = 1.7 eV on Mn) fit to collinear orders' energies, with a classical Monte Carlo", "program": "The DFT code and UppASD 6.0.2", "known_error": "On oxides and fluorides with a U it was mostly too low, and came within a quarter of the measured ordering temperature for 7 of 9 in our first test but only 1 of 11 in a second, where it gave 0.1 to 2 times the measured one, and it was far too high for a ferromagnetic iodide."}, "notes": ["These values belong to the calculated collinear order, which may well not be the real one, and another order would have others.", "The couplings are from the energies of collinear orders, with the relaxed crystal held. 10 runs were made, in cells of up to 24 atoms. The k-meshes have 16 to 18 points.", "The model leaves out anisotropy, which can hold a collinear order against a small gain.", "The Curie–Weiss temperature is much rougher than an ordering temperature, and can have the wrong sign where couplings compete.", "A coupling's neighbours are the number of such pairs that an atom of its first site has, on average.", "With the same couplings, quantum spins S would have mean-field and Curie–Weiss temperatures (S + 1)/S times as large as these classical ones.", "With a U the couplings and magnons may still be too strong. Classical spins order too low, which can hide that in the temperature.", "The values leave out spin–orbit coupling.", "The remaining notes are on the crystal's structure and ground state.", "In our tests on five chlorides and bromides, the gap in r²SCAN with a U was up to 1.5 eV too narrow.", "With spin–orbit coupling a gap in r²SCAN+U+rVV10 is usually too narrow, so it needn't be nearer the real one than the gap without.", "r²SCAN+U+rVV10 can choose the wrong magnetic order, or give one to a crystal that really has none."], "caution": "Some of these results are doubtful; see the notes after them.", "structure": {"cell": {"a": 8.373, "b": 11.845, "c": 8.491}, "sites": [["Pb", "2a", 0, 0, 0], ["Pb", "4k", 0.25, 0.25, 0.746], ["Mn", "2d", 0, 0, 0.5], ["Br", "4g", 0, 0.2565, 0], ["Br", "4h", 0, 0.2276, 0.5], ["Br", "8l", 0.2335, -0.004, 0.7253]], "relaxed_in": "r²SCAN+U+rVV10 (U = 1.7 eV on Mn)", "starting_structure": "a calculated one from the Alexandria database"}, "values": {"curie_temperature_K": null, "mean_field_temperature_K": null, "curie_weiss_temperature_K": -1.1, "model_keeps_the_order": false, "magnon_bandwidth_meV": null, "mean_spins_with_what_they_induce_μB": {"Mn": 5.0}, "chief_couplings": [{"pair": "Mn–Mn", "distance_Å": 7.25, "neighbours": 4, "J_meV": -0.01}, {"pair": "Mn–Mn", "distance_Å": 8.37, "neighbours": 2, "J_meV": -0.05}, {"pair": "Mn–Mn", "distance_Å": 8.49, "neighbours": 2, "J_meV": -0.07}]}, "ground_state": {"method": "r²SCAN+U+rVV10", "program": "dft", "energy_above_hull_meV_per_atom": 60, "magnetic_order": "ferromagnetic", "kind_of_order_is_decided_in_this_method": false}, "notes_on_the_results": {"notes": ["They are fitted to E = −Σ J e·e over pairs of unit vectors, so a positive J favours parallel spins. There are 3 couplings, out to 8.5 Å, which take in those of longer bonds. The fit misses the energies by 0.01 meV per spin, where those energies span 0.26 meV per spin. One of the orders lies 0.25 meV per spin below the calculated order.", "All of one atom's couplings add up to: Mn −0.29 meV.", "Cooled in UppASD, the model ends in a spiral with a period of about 11 Å, 0.26 meV per spin below this order. In that state the Mn–Mn pairs at 8.37 Å that are parallel in this order have a mean cosine of −0.96, and the Mn–Mn pairs at 8.49 Å that are parallel in this order have a mean cosine of −1.00.", "In a classical Monte Carlo (UppASD) the cooled state orders at 0.45 K, against 0.90 K in mean field. Since that state isn't the collinear order that was calculated, neither of its temperatures is given as a value. The order's stiffness depends on distant couplings, which stand in for all longer ones, so the Monte Carlo's figure is rough.", "The remaining notes are on the crystal's structure and ground state.", "The magnetic order is undecided, since the lowest states are too close to rank with confidence. The spins lie 7.3 Å or more apart and hardly couple, so they would be paramagnetic at all but the lowest temperatures."]}, "run_times": {"this_property": ["r²SCAN+U+rVV10 single point, 10 runs (24 atoms, spin-polarised): from 7 s to 44 s (both of those: 18 k-points) on 16 vCPUs, summing to 2.8 min.", "UppASD, classical Heisenberg Monte Carlo temperature scan with the model's ground state (1 spin and 4 couplings per cell, supercells of some thousands of spins): 34 s on 16 vCPUs (AMD EPYC).", "Together these used 54 vCPU-minutes."]}}